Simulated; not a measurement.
{"formula": "Na2TlGdI6", "space_group": "C2", "property": "band gap", "method": {"name": "HSE06, without phonons or spin–orbit coupling, but for the values that name the coupling", "program": "dft", "known_error": "In our tests on ten halides of Tl or Pb, HSE06 without spin–orbit coupling missed the measured gap by 0.3 eV on average, either way."}, "notes": ["The least direct gap is taken within one spin.", "HSE06's band edges were sought on its k-mesh, at points where the ground state's bands lie at or near their edges, and where its own levels pointed to a narrower gap. So a place that symmetry doesn't fix is usually taken from those bands, and is only rough.", "That is with the moments along c, and is only an estimate, since a magnet's band edges may be other states in the two methods.", "Coordinates of k are in the reciprocal axes of the conventional cell.", "The remaining notes are on the crystal's structure and ground state.", "r²SCAN+rVV10 can choose the wrong magnetic order, or give one to a crystal that really has none."], "caution": "The crystal's structure or ground state is in some doubt; see the notes after the results.", "values": {"band_gap_eV": 3.75, "gap_type": "indirect", "valence_top_at": "near k = (0.22, 0, 0.27)", "conduction_bottom_at": "zone-boundary point k = (0, 1, 0)", "least_direct_gap_eV": 3.93, "least_direct_gap_at": "zone-boundary point k = (0, 1, 0)", "band_gap_with_spin_orbit_eV": 3.41}, "structure": {"cell": {"a": 7.771, "b": 13.581, "c": 8.348, "beta": 109.13}, "sites": [["Na", "2a", 0, 0, 0], ["Na", "2a", 0, 0.3379, 0], ["Tl", "2b", 0, 0.8397, 0.5], ["Gd", "2a", 0, 0.6711, 0], ["I", "4c", 0.2447, 0.829, 0.2256], ["I", "4c", 0.2373, 0.5122, 0.2253], ["I", "4c", 0.2444, 0.6672, 0.776]], "relaxed_in": "r²SCAN+rVV10", "starting_structure": "a calculated one, made by putting other elements into a structure from the Materials Project or the Crystallography Open Database and relaxing it with the learned potential PET-OMat"}, "ground_state": {"method": "r²SCAN+rVV10", "program": "dft", "energy_above_hull_meV_per_atom": 19, "band_gap_eV": 2.42, "band_gap_with_spin_orbit_eV": 2.08, "magnetic_order": "ferromagnetic", "kind_of_order_is_decided_in_this_method": false}, "notes_on_the_results": {"notes": ["Both edges belong to the majority spin.", "The gap with spin–orbit coupling is HSE06's, less the 0.34 eV that the coupling takes from the gap in r²SCAN+rVV10 on this structure.", "The remaining notes are on the crystal's structure and ground state.", "The magnetic order is undecided, since the lowest states are too close to rank with confidence. The spins lie 7.8 Å or more apart and hardly couple, so they would be paramagnetic at all but the lowest temperatures."]}, "run_times": {"this_property": ["HSE06 single point with band energies (10 atoms, 3×3×3 k-mesh, bands at 7 k-points, spin-polarised): 57 s on 16 vCPUs (Intel Xeon)."]}}